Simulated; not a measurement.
{"what": "Modifying a surface, as before an etch: added O, on bare VN(100)", "coverage": "16 O atoms in the cell, which is 23.9 per nm², or 2 for each (1×1) cell of the unreconstructed face", "series": "The coverage changes, through 1, 2, 4, 6, 8, 12 and 16 in the cell.", "method": "Plane-wave PAW DFT in our DFT code, with a smooth cutoff centred on 570 eV, a shifted 4×4 mesh, a dipole correction, and Gaussian smearing of 0.2 eV, extrapolated to zero. Slabs and gases were relaxed in r²SCAN+rVV10. RPBE and rev-vdW-DF2 are single points on the r²SCAN+rVV10 structures and lattice, and of those only rev-vdW-DF2 has dispersion. The cell keeps the untreated lattice, so a modified layer can be strained. Energies have no zero-point, thermal or spin–orbit terms, and none is a barrier. Each slab's energy had a search for lower electronic states, spin-polarised ones included. Each gas is the lowest of a few shapes, in each functional's own lowest spin, which needn't be the measured ground state.", "starting_surface": "V₃₂N₃₂, over 67.0 Å². The slab was cut from the bulk crystal, with 4 atomic layers. The lowest 2 are held at the bulk's places.", "search": "Basin hopping with short anneals, on the learned potentials PET-MAD-XS and PET-MAD-S (1.6), which have no spin, tried 19,364 structures, with the added atoms on the surface, in its bonds and beneath it. From the lowest, 400 more were tried on another learned potential. The lowest structures on like materials were also tried here, first on a learned potential. The surface's own atoms could move, but none was added or lost. A structure didn't count if a molecule had come off, if two like added atoms had bonded, if one lay among the held atoms, or if it stood over 6 Å above the starting top. DFT calculated 20 of them and relaxed 5, with PET-MAD-S choosing the optimiser's steps. The lowest in this cell needn't be the real surface's form, nor one that it can reach.", "known_errors": "This surface's values haven't been checked against measurements. On elemental metals, r²SCAN+rVV10 overbound 14 measured adatoms by a mean 12% of their bonds (0.41 eV), and RPBE erred by 5%. Against nine measured enthalpies of reactions among main-group gases, the bare electronic energies were off by a mean 2% (0.16 eV) in r²SCAN+rVV10, 8% in RPBE, 5% in rev-vdW-DF2 and 2% in HSE06. Against four of tungsten's fluorides, which also lack spin–orbit coupling, r²SCAN+rVV10 overbound by a mean 7% (0.9 eV). Removal energies haven't been checked against measurements, and aren't etch rates. They can jump by several eV between coverages, with how well the hole heals. Of about 1,600 whose remaining atoms another calculation also reached, a fifth were over 10% lower with the rest in its lowest known form. RPBE's removal energies can be far below the others'. In one test each on Si, TiN and HfO₂, relaxing the slabs in RPBE at its own volume raised them by 1, 5 and 19% (up to 0.65 eV), which closed under a fifth of that difference. A second search, twice as hard and from another seed, ended over 0.05 eV a cell above or below the first in 3 of 78 plain overlayers, and in 33 of 76 rebuilt layers. Those 33 differed by a median 3% of the mean reaction energy (0.04 eV), and four by over 10%. On the same structures and one k-point, VASP differed from our DFT code by a mean 0.7% in both 173 reaction energies (0.01 eV) and 100 removal energies (0.03 eV). Lower structures can still have been missed. A rebuilt layer's shift of levels depends on the structure that its search ended in, which all the methods share. In 76 such layers a second search moved it by a mean 22% (0.24 eV) in r²SCAN+rVV10, and by up to 2 eV, with a change of sign. It moved 78 plain overlayers' shifts by a mean 4%, and seven of those by 0.05 to 0.5 eV. ", "doubts": ["Some of these results are doubtful; see the notes after them."], "lowest_structure_in_r²SCAN+rVV10": "Back bonds broken in the cell: 48. Added atoms that lie beneath a neighbour: 4. Atoms other than H, N, O, S and halogens that lie over 1.2 Å from the starting places that they best match: 8 V (up to 3.3 Å; 8 lifted by over 1.5 Å, and at most 2.9). With so many moved, another matching of the atoms could give far fewer broken and new bonds. New bonds among the surface's own atoms: 4 N–N. Formed, and still on the surface: 4 N₂.", "reaction_energies_eV (negative is downhill)": [{"reaction": "1/2 O₂(g) → O(surface)", "mean_from_the_starting_surface": {"r²SCAN+rVV10": -2.77, "RPBE": -2.24, "rev-vdW-DF2": -2.53}, "methods_on_its_sign": "they agree"}, {"reaction": "O(g) → O(surface)", "mean_from_the_starting_surface": {"r²SCAN+rVV10": -5.6, "RPBE": -5.14, "rev-vdW-DF2": -5.61}, "methods_on_its_sign": "they agree"}, {"reaction": "H₂O(g) → O(surface) + H₂(g)", "mean_from_the_starting_surface": {"r²SCAN+rVV10": -0.28, "RPBE": 0.12, "rev-vdW-DF2": -0.11}, "methods_on_its_sign": "they disagree, though the two with dispersion agree"}], "taking_off_an_atom": {"about": "The energy to take one atom of the surface into the gas, alone or with ligands from within 5 Å. PET-MAD-S ranked up to 12 unlike atoms that have enough within that reach, mostly with only their own and the nearest others, and DFT relaxed what the easiest of those left behind. That had no further search, so each value is an upper bound on its reaction's energy in this cell. A lone atom was taken from a modified site. Bonds and moves are net changes, since a like atom can drop into the hole. Only these products were tried.", "from_this_surface": [{"leaves_as": "V(g)", "its_unpaired_electrons_in_r²SCAN+rVV10": 5, "energy_eV": {"r²SCAN+rVV10": 8.97, "RPBE": 6.99, "rev-vdW-DF2": 8.54}, "methods_on_the_sign": "they agree", "bonds_cut": {"V–O": 5}, "net_bonds_gained_by_the_rest": {"V–N": -2}, "atoms_tried": 2, "largest_move_of_the_rest_Å": 0.34, "doubts": ["Some of these results are doubtful; see the notes after them."], "notes_on_the_results": {"doubts": ["In r²SCAN+rVV10 the program warned of: unconfirmed state.", "In RPBE the program warned of: unconfirmed state.", "In rev-vdW-DF2 the program warned of: unconfirmed state."]}}, {"leaves_as": "VO₂(g)", "its_unpaired_electrons_in_r²SCAN+rVV10": 1, "energy_eV": {"r²SCAN+rVV10": 8.05, "RPBE": 4.2, "rev-vdW-DF2": 6.32}, "methods_on_the_sign": "they agree", "bonds_cut": {"V–O": 6}, "net_bonds_gained_by_the_rest": {"V–N": 1}, "its_ligands": "It had 2 of its 2 ligands already.", "atoms_tried": 2, "largest_move_of_the_rest_Å": 0.82, "doubts": ["Some of these results are doubtful; see the notes after them."], "notes_on_the_results": {"doubts": ["In r²SCAN+rVV10 the program warned of: unconfirmed state.", "In RPBE the program warned of: unconfirmed state.", "In rev-vdW-DF2 the program warned of: unconfirmed state."]}}, {"leaves_as": "NO(g)", "its_unpaired_electrons_in_r²SCAN+rVV10": 1, "energy_eV": {"r²SCAN+rVV10": 5.96, "RPBE": 3.72, "rev-vdW-DF2": 4.46}, "methods_on_the_sign": "they agree", "bonds_cut": {"N–N": 1, "V–N": 2, "V–O": 3}, "net_bonds_gained_by_the_rest": {"V–N": 1}, "its_ligands": "It had none of its 1 ligand, and took 1 from other atoms.", "atoms_tried": 2, "largest_move_of_the_rest_Å": 1.13, "doubts": ["Some of these results are doubtful; see the notes after them."], "notes_on_the_results": {"doubts": ["In r²SCAN+rVV10 the program warned of: unconfirmed state.", "In RPBE the program warned of: unconfirmed state.", "In rev-vdW-DF2 the program warned of: unconfirmed state."]}}], "from_the_starting_surface": [{"leaves_as": "V(g)", "its_unpaired_electrons_in_r²SCAN+rVV10": 5, "energy_eV": {"r²SCAN+rVV10": 7.63, "RPBE": 6.79, "rev-vdW-DF2": 8.02}, "methods_on_the_sign": "they agree", "bonds_cut": {"V–N": 5}, "atoms_tried": 1, "largest_move_of_the_rest_Å": 0.19, "doubts": ["Some of these results are doubtful; see the notes after them."], "with_the_rest_in_its_lowest_known_form": {"about": "Another calculation reached a lower structure of the remaining atoms, by taking VBr₄ off the surface with added Br (4 in the cell). Getting there from this one may take several hops, which weren't calculated, or only another order of the spins.", "energy_eV": {"r²SCAN+rVV10": 7.47, "RPBE": 6.84, "rev-vdW-DF2": 8.05}, "doubts": ["Some of these results are doubtful; see the notes after them."], "notes_on_the_results": {"doubts": ["It's magnetic in r²SCAN+rVV10 (34.9 μB over all atoms) but hardly or not at all in rev-vdW-DF2, so that may be r²SCAN's known excess of magnetism.", "In r²SCAN+rVV10 the program warned of: unconfirmed state.", "In RPBE the program warned of: unconfirmed state.", "In rev-vdW-DF2 the program warned of: unconfirmed state."]}}, "notes_on_the_results": {"doubts": ["It's magnetic in r²SCAN+rVV10 (34.2 μB over all atoms) but hardly or not at all in rev-vdW-DF2, so that may be r²SCAN's known excess of magnetism.", "In r²SCAN+rVV10 the program warned of: unconfirmed state.", "In RPBE the program warned of: unconfirmed state.", "In rev-vdW-DF2 the program warned of: unconfirmed state."]}}]}, "the_modified_layer": {"about": "All in r²SCAN+rVV10, as means over each group. For the surface's own atoms, two numbers are the values before and after the modification. Bonds are judged by distance. A back bond joins two of the starting surface's atoms, other than H and terminal groups, and counts as broken once it's 25% longer, its N is within 1.2 Å of another, or another atom has gone into it. ICOHP (more negative for a stronger covalent bond, and not a bond energy) and the bond order ICOBI come from our DFT code's own, still provisional projection, and compare only between bonds of the same elements. Bader's charges are left out where their basins are in doubt. Löwdin's depend on the projection, and show only trends.", "added_atoms": [{"atoms": "8 O, bonded to 3 V", "height_over_those_Å": 0.17, "Bader_charge_e": -1.16, "Löwdin_charge_e": -0.74, "O–V": {"length_Å": 1.896, "range_Å": [1.83, 1.93], "ICOHP_eV": -4.12, "ICOBI": 0.57}}, {"atoms": "4 O, bonded to 2 V, with at least one of those over 0.6 Å above it", "height_over_those_Å": 0.07, "Bader_charge_e": -1.02, "Löwdin_charge_e": -0.58, "O–V": {"length_Å": 1.765, "range_Å": [1.7, 1.83], "ICOHP_eV": -6.48, "ICOBI": 1.01}}, {"atoms": "4 O, bonded to 2 V", "height_over_those_Å": 1.01, "Bader_charge_e": -0.98, "Löwdin_charge_e": -0.58, "O–V": {"length_Å": 1.766, "ICOHP_eV": -6.15, "ICOBI": 0.96}}], "lowest_and_highest_added_atom_over_the_starting_top_Å": [-0.07, 3.76], "mean_distance_to_the_nearest_like_added_atom_Å": {"O": 2.56}, "the_surface's_atoms": [{"atoms": "4 V, bonded to 1 O of the added atoms", "rise_Å": 0.25, "Bader_charge_e": [1.63, 1.88], "change_of_Löwdin_charge_e": 0.24, "size_of_the_Hirshfeld_moment_μB": [1.18, 1.27], "back_bonds_an_atom": {"before": 6.0, "kept": 5.0, "broken": 1.0}, "kept_back_bonds": {"to": "N", "length_Å": [2.067, 2.119], "ICOHP_eV": [-3.07, -2.98], "ICOBI": [0.413, 0.454]}}, {"atoms": "4 lifted V, bonded to 4 O of the added atoms", "rise_Å": 2.93, "Bader_charge_e": [1.69, 2.08], "change_of_Löwdin_charge_e": 0.3, "size_of_the_Hirshfeld_moment_μB": [1.04, 1.1], "back_bonds_an_atom": {"before": 5.0, "kept": 0.0, "broken": 5.0}}, {"atoms": "4 lifted V, bonded to 5 O of the added atoms", "rise_Å": 1.85, "Bader_charge_e": [1.71, 2.05], "change_of_Löwdin_charge_e": 0.34, "size_of_the_Hirshfeld_moment_μB": [0.89, 1.31], "back_bonds_an_atom": {"before": 5.0, "kept": 0.0, "broken": 5.0}}], "broken_back_bonds_in_the_cell": 48, "the_cell's_net_and_summed_absolute_moments_μB": {"before": [5.45, 36.8], "after": [8.08, 39.4]}}, "levels_eV": {"work_function_before_and_after": {"r²SCAN+rVV10": [3.64, 5.47], "RPBE": [3.5, 5.0], "rev-vdW-DF2": [4.04, 5.36]}, "its_change": {"r²SCAN+rVV10": 1.83, "RPBE": 1.5, "rev-vdW-DF2": 1.32}}, "other_structures": {"others_that_r²SCAN+rVV10_relaxed_to_within_0.01_to_0.2_eV_a_cell": 0}, "structure": {"about": "Relaxed in r²SCAN+rVV10, in Cartesian Å, and without its 32 deepest atoms.", "cell": [[8.183, 0.0, 0.0], [0.0, 8.183, 0.0], [0.0, 0.0, 26.0]], "added": ["O 4.09 6.14 12.11", "O 6.13 4.09 12.10", "O 2.04 0.00 12.10", "O 0.00 2.04 12.10", "O 2.26 2.26 10.52", "O 7.97 7.97 10.52", "O 0.21 4.30 10.52", "O 5.93 1.83 10.52", "O 6.34 6.34 10.52", "O 4.30 0.21 10.52", "O 3.89 3.89 10.52", "O 1.83 5.93 10.52", "O 2.05 4.09 8.27", "O 6.14 8.18 8.27", "O 8.18 6.14 8.27", "O 4.09 2.05 8.27"], "others": ["V 5.11 5.11 11.11", "V 1.02 1.02 11.09", "V 3.06 7.16 11.08", "V 7.16 3.07 11.08", "V 2.05 4.09 9.97", "V 6.13 8.18 9.97", "V 4.09 2.05 9.97", "V 8.18 6.14 9.97", "N 0.00 2.05 9.27", "N 2.04 0.00 9.27", "N 6.15 4.08 9.26", "N 4.08 6.15 9.26", "N 0.00 2.04 8.14", "N 2.04 0.00 8.13", "N 6.14 4.09 8.13", "N 4.09 6.14 8.13", "V 2.05 4.09 6.44", "V 6.14 8.18 6.44", "V 8.18 6.14 6.44", "V 4.09 2.05 6.44", "V 0.00 2.04 6.24", "V 2.05 8.18 6.24", "V 6.14 4.09 6.23", "V 4.09 6.14 6.23", "N 2.07 2.07 6.09", "N 8.16 8.16 6.09", "N 0.03 4.12 6.09", "N 6.11 2.02 6.09", "N 2.02 6.11 6.09", "N 4.12 0.03 6.09", "N 6.16 6.16 6.08", "N 4.06 4.06 6.08"]}, "notes_on_the_results": {"doubts": ["In r²SCAN+rVV10 the program warned of: unconfirmed state.", "In RPBE the program warned of: unconfirmed state.", "In rev-vdW-DF2 the program warned of: unconfirmed state.", "Of the starting surface: It's magnetic in r²SCAN+rVV10 (36.8 μB over all atoms) but hardly or not at all in rev-vdW-DF2, so that may be r²SCAN's known excess of magnetism.", "Of the starting surface: In r²SCAN+rVV10 the program warned of: unconfirmed state.", "Of the starting surface: In RPBE the program warned of: unconfirmed state.", "Of the starting surface: In rev-vdW-DF2 the program warned of: unconfirmed state."]}, "run_times": ["r²SCAN+rVV10 relaxation of the starting surface in our DFT code, with other functionals' single points (64 atoms): 5,488 s on 16 vCPUs (AMD EPYC).", "r²SCAN+rVV10 relaxations of a gas in our DFT code, with other functionals' single points, 7 runs (1 to 3 atoms): 29 to 1,033 s each on 8 vCPUs (AMD EPYC, AMD EPYC 9755).", "relaxations with the treatment undone, on the learned potential PET-MAD-S (1.6): 74 s on 32 vCPUs (AMD EPYC 9755).", "r²SCAN+rVV10 relaxations of the surfaces that products leave behind, in our DFT code, with other functionals' single points, 2 runs (63 to 78 atoms): 2,286 to 12,966 s each on 32 vCPUs (AMD EPYC, Intel Xeon 6975P-C).", "basin hopping on the learned potentials PET-MAD-XS and PET-MAD-S (1.6), 2 runs (80 atoms): 2,189 to 2,391 s each on 16 vCPUs (AMD EPYC, Intel Xeon).", "random changes to structures, with no calculation, 2 runs: 10 to 11 s each on 4 vCPUs (AMD EPYC).", "relaxations with a learned potential, and not DFT, 3 runs (80 atoms): 3 to 34 s each on one shared H100.", "r²SCAN+rVV10 relaxations of a coverage's candidates in our DFT code, with other functionals' single points (80 atoms): 16,779 s on 32 vCPUs (Intel Xeon)."]}